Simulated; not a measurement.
{"formula": "SrZn(AsO4)(OH)", "space_group": "P2_12_12_1", "property": "spin–orbit splittings at the band edges", "method": {"name": "r²SCAN with spin–orbit coupling", "program": "dft", "known_error": "In our tests on 11 semiconductors with no atom heavier than tellurium, r²SCAN's split-off energies were typically 5% under the measured ones (in Carrier and Wei, arXiv:cond-mat/0403409), while its gaps are usually too narrow, and its spin splittings have had only one test against measurement (Sakano et al., arXiv:1205.3005)."}, "notes": ["The bands, and so the gap, were made self-consistent with spin–orbit coupling, with no atom moved.", "The remaining notes are on the crystal's structure and ground state.", "The gap in r²SCAN is typically 20 to 30% too narrow, by our tests."], "structure": {"cell": {"a": 6.035, "b": 7.656, "c": 9.276}, "sites": [["Sr", "4a", 0.0278, 0.1341, 0.1687], ["Zn", "4a", 0.2345, 0.268, 0.5094], ["H", "4a", 0.0144, 0.0031, 0.4917], ["As", "4a", 0.0136, 0.6217, 0.6841], ["O", "4a", 0.005, 0.1115, 0.4365], ["O", "4a", 0.0096, 0.9462, 0.9293], ["O", "4a", 0.0671, 0.7917, 0.5728], ["O", "4a", 0.2288, 0.1457, 0.725], ["O", "4a", 0.2392, 0.6078, 0.7931]], "relaxed_in": "r²SCAN", "starting_structure": "a calculated one from the Materials Project"}, "values": {"r²SCAN_gap_without_the_coupling_eV": 3.52, "r²SCAN_gap_with_the_coupling_eV": 3.52, "valence_top_at": "Γ", "conduction_bottom_at": "Γ", "valence_spin_splitting_meV": 0, "valence_spin_splitting_coefficient_α_eV_Å": "under 0.05", "conduction_spin_splitting_meV": 0, "conduction_spin_splitting_coefficient_α_eV_Å": "under 0.05"}, "ground_state": {"method": "r²SCAN", "program": "dft", "energy_above_hull_meV_per_atom": 0, "magnetic_order": "none"}, "notes_on_the_results": {"notes": ["Without the coupling, neither edge is a threefold level that lies clear of the other bands, so no split-off energy is given.", "Spins at the valence edge: the band's two branches lie within 1 meV of each other. Near Γ they have no splitting that is linear in k, or one with a coefficient under 0.05 eV Å. The fit gives about 0.013, which is too small to be resolved here.", "Spins at the conduction edge: the band's two branches lie within 1 meV of each other. Near Γ they have no splitting that is linear in k, or one with a coefficient under 0.05 eV Å."]}, "run_times": {"this_property": ["r²SCAN+SOC single point with band energies (36 atoms, 24 k-points, with a search for the band edges over many further k-points): 3.8 min on 16 vCPUs (AMD EPYC)."]}}